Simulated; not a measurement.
{"formula": "Ca2Al3O5(OH)3", "space_group": "Cmce", "property": "Bader charges", "method": {"name": "r²SCAN, with Bader's analysis of the density", "program": "our DFT code", "known_error": "In our tests on over 100 crystals, our DFT code's and VASP's mean charges of an element differed by 0.01 e in the median, and by about 0.3 e at most, in perchlorates, where our DFT code's match a calculation with all the electrons."}, "notes": ["Sites are numbered by element in the order of the structure's list, and are given only where an element's atoms differ by 0.05 e or more.", "A Bader charge is not an oxidation state: in a salt it's usually smaller, and in an alloy it also counts how the atoms share the space.", "Our own script averages the atoms' charges, and gives any maximum of the density on a bond between two like atoms of a non-metal or metalloid to those atoms.", "The remaining notes are on the crystal's structure and ground state.", "The gap in r²SCAN is typically 20 to 30% too narrow, by our tests."], "structure": {"cell": {"a": 12.811, "b": 8.846, "c": 12.391}, "sites": [["Ca", "8d", 0.1417, 0, 0], ["Ca", "8f", 0, 0.2135, 0.3499], ["Al", "8e", 0.25, 0.1125, 0.25], ["Al", "16g", 0.1228, 0.1355, 0.6295], ["O", "8f", 0, 0.0334, 0.8888], ["O", "8f", 0, 0.0514, 0.6458], ["O", "16g", 0.1301, 0.2228, 0.4982], ["O", "16g", 0.1382, 0.2217, 0.225], ["O", "16g", 0.221, 0.0046, 0.3668], ["H", "8f", 0, 0.0131, 0.1813], ["H", "16g", 0.1729, 0.1582, 0.4514]], "relaxed_in": "r²SCAN", "starting_structure": "a calculated one from the Materials Project"}, "values": {"mean_charges_e": {"Ca": 1.64, "Al": 2.56, "O": -1.59, "H": 0.59}, "charges_of_unlike_sites_e": {"O1": -1.36, "O2": -1.68, "O3": -1.48, "O4": -1.69, "O5": -1.67}, "mean_basin_volumes_Å3": {"Ca": 11.9, "Al": 3.6, "O": 16.9, "H": 1.9}}, "ground_state": {"method": "r²SCAN", "program": "our DFT code", "energy_above_hull_meV_per_atom": 0, "magnetic_order": "none"}, "run_times": {"this_property": ["Our DFT code, r²SCAN single point with Bader charges (64 atoms, 63 k-points): 27 s on 16 vCPUs (AMD EPYC)."]}}